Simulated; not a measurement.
{"formula": "IrSbS", "space_group": "Pca2_1", "property": "effective masses", "method": {"name": "r²SCAN without spin–orbit coupling or phonons, as the bare bands' conductivity masses, averaged over each edge's carriers at 300 K", "program": "The DFT code and BoltzTraP2 26.3.1", "known_error": "In our tests against HSE06 with spin–orbit coupling, r²SCAN's mean masses were 8% off for the electrons of 12 semiconductors and 13% off for the holes of nine, which were mostly too light."}, "notes": ["A carrier's mass is the harmonic mean over directions.", "The distance to the next band is the least at one k-point, among the states within 0.1 eV of the edge.", "Spin–orbit coupling on its heavy atoms can change the masses markedly.", "Coordinates of k are in the reciprocal axes of the conventional cell.", "The remaining notes are on the crystal's structure and ground state.", "The gap in r²SCAN is typically 20 to 30% too narrow, by our tests."], "values": {"electron_mass_mₑ": 0.7, "electron_masses_by_direction_mₑ": {"along b": 0.66, "along a": 0.7, "along c": 0.74}, "electron_density_of_states_mass_mₑ": 0.68, "effective_density_of_conduction_states_at_300_K_per_cm3": 1.4e+19, "conduction_bottom_at": "Γ", "distance_to_the_next_conduction_band_eV": 0.5, "hole_mass_mₑ": 0.72, "hole_masses_by_direction_mₑ": {"along b": 0.64, "along a": 0.68, "along c": 0.88}, "hole_density_of_states_mass_mₑ": 1.9, "effective_density_of_valence_states_at_300_K_per_cm3": 6.6e+19, "valence_top_at": "near k = (0.4, 0.4, 0)", "distance_to_the_next_valence_band_eV": 0.0}, "structure": {"cell": {"a": 6.079, "b": 6.066, "c": 6.079}, "sites": [["Ir", "4a", 0.0093, 0.2347, 0], ["Sb", "4a", 0.1194, 0.6344, 0.1166], ["S", "4a", 0.118, 0.1266, 0.3795]], "relaxed_in": "r²SCAN", "starting_structure": "a calculated one from the Materials Project"}, "ground_state": {"method": "r²SCAN", "program": "dft", "energy_above_hull_meV_per_atom": 0, "magnetic_order": "none"}, "run_times": {"this_property": ["r²SCAN single point with band energies, 2 runs (12 atoms, 54 k-points): 8 s (bands at 1 k-point) and 23 s (bands at 54 k-points) on 4 vCPUs (AMD EPYC).", "r²SCAN single point with band energies, 5 runs (12 atoms, 54 k-points): from 21 s (bands at 292 k-points) to 21 s (bands at 320 k-points) on 16 vCPUs (AMD EPYC), summing to 1.8 min.", "BoltzTraP2, band interpolation and Boltzmann transport (12 atoms, 5 bands, 811 irreducible k-points): 23 s on 4 vCPUs (Intel Xeon).", "Together these used 32 vCPU-minutes."]}}